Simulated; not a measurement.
{"formula": "Rb2Li2ThO4", "space_group": "C2/m", "property": "electric field gradients and quadrupole couplings", "method": {"name": "r²SCAN", "program": "dft", "known_error": "In our tests on 74 crystals, 83 quadrupole couplings of various elements lay typically 10% from the measured ones, and within 25% four times in five, though small ones can be far off."}, "notes": ["The gradients are for atoms at rest. Vzz is the tensor's principal value of largest size. A coupling is the size of eQVzz/h, for the isotope's tabulated quadrupole moment Q (Stone, IAEA, INDC(NDS)-0833, 2021). A site's number counts its element's sites in the structure's order.", "Spin–orbit coupling is left out, which can move the gradients at and beside Th. In our tests it moved some heavy elements' by next to nothing, and Bi's in Bi₂Se₃ by over half.", "We haven't compared a gradient at Th with measurement, so the known error doesn't cover it.", "The remaining notes are on the crystal's structure and ground state.", "The gap in r²SCAN is typically 20 to 30% too narrow, by our tests.", "With spin–orbit coupling a gap in r²SCAN is usually too narrow, so it needn't be nearer the real one than the gap without."], "caution": "Some of these results are doubtful; see the notes after them.", "structure": {"cell": {"a": 12.784, "b": 3.624, "c": 6.733, "beta": 111.45}, "sites": [["Rb", "4i", 0.1429, 0, 0.577], ["Li", "4i", 0.3153, 0, 0.0203], ["Th", "2a", 0, 0, 0], ["O", "4i", 0.1935, 0, 0.1246], ["O", "4i", 0.4797, 0, 0.2065]], "relaxed_in": "r²SCAN", "starting_structure": "a calculated one from the Alexandria database"}, "values": {"sites": {"Rb": {"Vzz_1e21_V_per_m2": 3.44, "asymmetry": 0.9, "isotope": "87Rb", "quadrupole_coupling_size_MHz": 11.1, "highest_NQR_line_MHz": 6.25}, "Li": {"Vzz_1e21_V_per_m2": 0.146, "asymmetry": 0.27, "Vzz_axis": "at 79° to its shortest bond (to O)", "isotope": "7Li", "quadrupole_coupling_size_MHz": 0.142, "highest_NQR_line_MHz": 0.072}, "Th": {"Vzz_1e21_V_per_m2": 60.0, "asymmetry": 0.02, "isotope": "229Th", "quadrupole_coupling_size_MHz": 4511, "highest_NQR_line_MHz": 1353}, "O1": {"Vzz_1e21_V_per_m2": -2.55, "asymmetry": 0.4, "isotope": "17O", "quadrupole_coupling_size_MHz": 1.58, "highest_NQR_line_MHz": 0.46}, "O2": {"Vzz_1e21_V_per_m2": -1.08, "asymmetry": 0.99, "isotope": "17O", "quadrupole_coupling_size_MHz": 0.668, "highest_NQR_line_MHz": 0.177}}}, "ground_state": {"method": "r²SCAN", "program": "dft", "energy_above_hull_meV_per_atom": 17, "magnetic_order": "none"}, "notes_on_the_results": {"notes": ["Where the asymmetry is near 1, Vzz's sign and axis say little."]}, "run_times": {"this_property": ["r²SCAN single point with electric field gradients (9 atoms, 288 k-points): 19 s on 4 vCPUs (Intel Xeon)."]}}